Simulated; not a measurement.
{"formula": "Hf4Zn2In5", "space_group": "P2/m", "property": "electric field gradients and quadrupole couplings", "method": {"name": "r²SCAN", "program": "dft", "known_error": "In our tests on 74 crystals, 83 quadrupole couplings of various elements lay typically 10% from the measured ones, and within 25% four times in five, though small ones can be far off."}, "notes": ["The gradients are for atoms at rest. Vzz is the tensor's principal value of largest size. A coupling is the size of eQVzz/h, for the isotope's tabulated quadrupole moment Q (Stone, IAEA, INDC(NDS)-0833, 2021). A site's number counts its element's sites in the structure's order.", "Spin–orbit coupling is left out, which can move the gradients at and beside Hf and In. In our tests it moved some heavy elements' by next to nothing, and Bi's in Bi₂Se₃ by over half."], "caution": "Some of these results are doubtful; see the notes after them.", "values": {"sites": {"Hf1": {"Vzz_1e21_V_per_m2": -25.4, "asymmetry": 0.29, "isotope": "177Hf", "quadrupole_coupling_size_MHz": 2072, "highest_NQR_line_MHz": 440}, "Hf2": {"Vzz_1e21_V_per_m2": -19.3, "asymmetry": 0.33, "isotope": "177Hf", "quadrupole_coupling_size_MHz": 1575, "highest_NQR_line_MHz": 334}, "Zn": {"Vzz_1e21_V_per_m2": -1.37, "asymmetry": 0.85, "isotope": "67Zn", "quadrupole_coupling_size_MHz": 4.04, "highest_NQR_line_MHz": 1.1}, "In1": {"Vzz_1e21_V_per_m2": -14.3, "asymmetry": 0.61, "Vzz_axis": "at 56° to its shortest bond (to In)", "isotope": "115In", "quadrupole_coupling_size_MHz": 267, "highest_NQR_line_MHz": 43.2}, "In2": {"Vzz_1e21_V_per_m2": -6.07, "asymmetry": 0.25, "Vzz_axis": "at 48° to its shortest bond (to Zn)", "isotope": "115In", "quadrupole_coupling_size_MHz": 113, "highest_NQR_line_MHz": 18.8}, "In3": {"Vzz_1e21_V_per_m2": -7.02, "asymmetry": 0.24, "Vzz_axis": "at 50° to its shortest bond (to Zn)", "isotope": "115In", "quadrupole_coupling_size_MHz": 131, "highest_NQR_line_MHz": 21.7}}}, "structure": {"cell": {"a": 7.466, "b": 3.161, "c": 9.523, "beta": 94.89}, "sites": [["Hf", "2m", 0.2476, 0, 0.5573], ["Hf", "2m", 0.3313, 0, 0.1264], ["Zn", "2n", 0.4361, 0.5, 0.3704], ["In", "1b", 0, 0.5, 0], ["In", "2n", 0.0608, 0.5, 0.3117], ["In", "2n", 0.3214, 0.5, 0.8404]], "relaxed_in": "r²SCAN", "starting_structure": "a calculated one from the Alexandria database"}, "ground_state": {"method": "r²SCAN", "program": "dft", "energy_above_hull_meV_per_atom": 12, "magnetic_order": "none"}, "notes_on_the_results": {"notes": ["By Löwdin's projections, In1's p orbital along the axis of Vzz holds 0.89 electrons, and the two across it 0.67 each on average; In2's p orbital along the axis of Vzz holds 0.89 electrons, and the two across it 0.76 each on average; In3's p orbital along the axis of Vzz holds 0.90 electrons, and the two across it 0.76 each on average. These counts move charge from anions to cations, so they compare only between sites with like neighbours, and to about 0.03 electron. In our tests such counts followed large changes of a gradient, but not always those of about 10%.", "At Hf1, Hf2 and Zn, a coarser mesh of k-points may change the gradient by up to a quarter, or by 0.04 × 10²¹ V/m² where it is small.", "Where the asymmetry is near 1, Vzz's sign and axis say little."]}, "run_times": {"this_property": ["r²SCAN single point with electric field gradients, 2 runs (11 atoms): 39 s (400 k-points) and 42 s (840 k-points) on 16 vCPUs (Intel Xeon).", "r²SCAN single point (11 atoms, 400 k-points): 14 s on 16 vCPUs (AMD EPYC).", "Together these used 25 vCPU-minutes."]}}